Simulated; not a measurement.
{"formula": "La4In", "space_group": "I4/m", "property": "Bader charges", "method": {"name": "r²SCAN, with Bader's analysis of the density", "program": "our DFT code", "known_error": "In our tests on over 100 crystals, our DFT code's and VASP's mean charges of an element differed by 0.01 e in the median, and by about 0.3 e at most, in perchlorates, where our DFT code's match a calculation with all the electrons."}, "notes": ["A Bader charge is not an oxidation state: in a salt it's usually smaller, and in an alloy it also counts how the atoms share the space.", "Our own script averages the atoms' charges, and gives any maximum of the density on a bond between two like atoms of a non-metal or metalloid to those atoms.", "Electrons between the atoms, as in an electride, count as an atom's unless the density has a maximum there."], "values": {"mean_charges_e": {"La": 0.39, "In": -1.57}, "mean_basin_volumes_Å3": {"La": 31.7, "In": 39.5}}, "structure": {"cell": {"a": 8.18, "c": 4.969}, "sites": [["La", "8h", 0.2003, 0.3817, 0], ["In", "2a", 0, 0, 0]], "relaxed_in": "r²SCAN", "starting_structure": "a calculated one from the Alexandria database"}, "ground_state": {"method": "r²SCAN", "program": "our DFT code", "energy_above_hull_meV_per_atom": 25, "magnetic_order": "none"}, "run_times": {"this_property": ["Our DFT code, r²SCAN single point with Bader charges (5 atoms, 648 k-points): 18 s on 4 vCPUs (AMD EPYC)."]}}